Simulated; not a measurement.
{"formula": "MgTi5O10", "space_group": "P2_1/m", "property": "surface energy and work function", "of": {"face": "(0 0 1)", "termination": "2 O, with O at 0.25 Å beneath it as cut"}, "method": {"name": "r²SCAN on a slab", "program": "dft", "known_error": "In our r²SCAN tests on four faces of Fe and Ni, work functions were 0.25 to 1.0 eV too low, and Fe's mean surface energy matched measurement; other magnets' are untested."}, "notes": ["The slab was started in the crystal's magnetic order, and no other was tried at the face.", "The surface stress is rough: in our test on one face of a metal, it went from 0.8 to 1.9 N/m with the mesh and the thickness.", "The moments are sizes, for each element's outermost atoms, however deep those lie. Each is within a sphere whose radius is about 0.4 of its atom's shortest bond, so a change in that bond at the face changes the value by that alone.", "The cut breaks 11.5 Ti–O (1.97 to 2.01 Å) bonds per nm², for the two new faces together.", "The slab's atoms weren't shaken in DFT, so any distortion that orders the orbitals at the face may have been missed. In our tests with a U on six faces whose ions have a choice of orbitals, shaking lowered two surface energies, by 12 and 23%.", "The slab is bare and stoichiometric. A learned potential (PET-OMat) chose its cut and starting positions, from which r²SCAN relaxed it. A reconstruction may have been missed, and no other thickness was tried.", "The remaining notes are on the crystal's structure and ground state.", "Without a U, r²SCAN can turn an insulating oxide or halide with moments into a metal.", "r²SCAN can give a metal moments that are too large, or that the real one lacks, and can choose the wrong order."], "caution": "Some of these results are doubtful; see the notes after them.", "values": {"surface_energy_J_per_m2": 0.93, "work_function_eV": 3.47, "tensile_surface_stress_averaged_over_directions_N_per_m": 1.2, "outer_atoms_move_out_from_slab_middle_A": {"O": -0.1}, "moment_within_spheres_of_topmost_atoms_μB": {"Ti": 0.59}, "their_moment_within_spheres_in_the_crystal_μB": {"Ti": 0.48}}, "structure": {"cell": {"a": 5.221, "b": 9.99, "c": 7.477, "beta": 109.5}, "sites": [["Mg", "2e", 0.0399, 0.25, 0.1534], ["Ti", "2e", 0.5434, 0.25, 0.6545], ["Ti", "4f", 0.0465, 0.0622, 0.8208], ["Ti", "4f", 0.4546, 0.565, 0.6835], ["O", "2e", 0.4165, 0.25, 0.3697], ["O", "2e", 0.9089, 0.25, 0.8572], ["O", "4f", 0.1831, 0.6117, 0.7722], ["O", "4f", 0.2182, 0.067, 0.0953], ["O", "4f", 0.2858, 0.5687, 0.4056], ["O", "4f", 0.3222, 0.118, 0.7264]], "relaxed_in": "r²SCAN", "starting_structure": "a calculated one from the Materials Project", "slab": {"atoms": 64, "thickness_A": 14.1, "surface_cell": {"a": 5.22, "b": 9.99, "gamma": 90.0}}}, "ground_state": {"method": "r²SCAN", "program": "dft", "energy_above_hull_meV_per_atom": 0, "magnetic_order": "ferromagnetic", "kind_of_order_is_decided_in_this_method": false}, "notes_on_the_results": {"notes": ["In r²SCAN+U (U = 1.4 eV on Ti) the crystal is a metal. Here it's relaxed and cut without the U, which our slabs keep only for closed shells, or for magnets with a clear gap. The slab's d or f electrons may still have settled in other orbitals than the crystal's, which isn't checked directly.", "Another cut of this face gives 0.86 J/m².", "The remaining notes are on the crystal's structure and ground state.", "The magnetic order is undecided, since the lowest states are too close to rank with confidence."]}, "run_times": {"this_property": ["The learned potential PET-OMat, first guess at the structure, which DFT may not use (32 atoms): 10 s on 4 vCPUs (Intel Xeon).", "The learned potential PET-OMat, screening and relaxations of candidate slabs, 3 runs (at most 96 atoms): from 60 s (1 face) to 7.2 min (12 faces) on 16 vCPUs (AMD EPYC), summing to 10 min.", "r²SCAN relaxation in a fixed cell, 4 runs (spin-polarised, cell with vacuum): from 1.9 min (64 atoms, 28 k-points, 6 steps) to 6.3 min (64 atoms, 35 k-points, 8 steps) on 16 vCPUs (AMD EPYC), summing to 13 min.", "r²SCAN single point, 7 runs (spin-polarised): from 97 s (32 atoms, 616 k-points) to 5.8 min (64 atoms, 88 k-points, cell with vacuum) on 16 vCPUs (AMD EPYC), summing to 20 min.", "Together these used 11 vCPU-hours.", "These runs were for 4 cuts of its faces together."]}}